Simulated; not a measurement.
{"material": "LaRu₂ on CdZnTe₂(001)", "family": "metallic compounds on III–V and II–VI semiconductors", "design": {"semiconductor": "CdZnTe2", "face": "(001)", "contact": "LaRu2"}, "name": "LaRu₂ on CdZnTe₂(001)", "semiconductor": "CdZnTe2", "semiconductor_face": "(001)", "contact": "LaRu2", "contact_structure": "relaxed from COD 1523459", "contact_space_group": "Fd-3m", "spin": "none, so any magnetic order is left out", "terminating_element": null, "segregated_element": null, "method": "Periodic cells of alternating semiconductor and contact, each with two interfaces and its own orientation of the contact, which takes the strain. The learned potential PET-MAD chose each cell's endings and arrangement. Our DFT code then relaxed all but the semiconductor's middle in r²SCAN (PAW, 480 eV). A barrier joins r²SCAN's Fermi level to the bulk's HSE06 band edges through the electrostatic potential in that middle, with spin–orbit coupling in the valence edge. It and the interface energy are means of the cell's two interfaces. The interface energy is against the bulk semiconductor and the strained contact, whose strain energy is the learned potential's, at the chemical potentials given, which are in the middle of any range that is left free, and against the pure element for any added atoms. That with no reservoir has each cell at the potentials that favour it least, of those that the two crystals allow with the difference between the two mixed elements held as given. A relaxation has settled once its forces are under 0.12 eV/Å and the next step promises under 0.03 eV, or once they are under 0.35 eV/Å and two steps have gained under 0.03 eV.", "check_against_measurements": {"summary": "This method failed its comparison with measurements on such contacts. Against 47 published barriers of cleanly laid contacts on III–V crystals, nearly all pure metals and two on an antimony-covered face, it was 0.30 eV off (root mean square), and 0.19 eV too low on average. The difference between two contacts on one crystal was 0.22 eV off, which is worse than the 0.17 eV of predicting none, though the difference between two semiconductors under one metal did beat that. These compounds, the ordered alloys and interface energies are unchecked. So these values are this method's, and aren't known to be a real contact's.", "properties": {}}, "notes": ["every interface is clean and at 0 K; the search lets the outer 3 to 4 Å of each crystal mix, which for a reactive metal can take up most or all of the contact, as that may be only 11 Å thick", "the search is short and can miss the lowest arrangement, and the barriers have no image lowering or band bending", "the k-mesh is shifted to leave out the zone's centre, so states at a band's very edge aren't sampled; a negative barrier means that the Fermi level lies in the band, and its size is rough", "VASP supplied the band edges' small steps from the k-mesh to the true extrema, and the spin–orbit shift", "the two mixed elements' chemical potentials differ as the energies of formation of CdTe and ZnTe do, or as nearly as the contact allows", "CdZnTe₂ is an ordered crystal, which stands for the alloy with equal parts", "a parent compound's calculated gap is 0.2 to 0.4 eV too narrow, so this crystal's is probably narrower than the real alloy's", "the comparison with measurements above has no II–VI crystal; in a separate one, electron barriers on ZnS, ZnTe and CdTe were nearly 0.4 eV too low"], "caution": "Some of these results are doubtful; see the notes after them.", "electron_barrier_eV": 0.04, "hole_barrier_eV": 1.44, "hse06_band_gap_eV": 1.48, "interface_energy_J_per_m2": -0.91, "interface_energy_with_no_reservoir_J_per_m2": -0.6, "values_are": "means over the cells", "cells_without_a_result": 0, "barrier_standard_error_eV": 0.16, "barrier_standard_error_is": "from these cells' scatter", "chemical_potentials_against_the_elements_eV": {"Cd": -0.56, "Zn": -0.56, "Te": -0.56, "La": -0.15, "Ru": -0.08}, "cells": [{"contact_face": "(111)", "contact_strains_percent": [-1.2, -4.9], "area_angstrom2": 119.8, "formula": "Cd24La41Ru64Te55Zn24", "electron_barrier_eV": -0.13, "hole_barrier_eV": 1.6, "interface_energy_J_per_m2": -1.01, "rough_electron_barriers_at_the_semiconductors_upper_and_lower_faces_from_the_field_in_its_middle_eV": [-0.03, -0.22], "depth_of_the_deepest_atom_whose_bonding_differs_from_the_bulks_angstrom": 4.9, "k_mesh": [4, 2, 1], "largest_force_eV_per_angstrom": 0.113, "relaxation_settled": true, "thickest_mixed_layer_angstrom": 5.1, "contact_atoms": 105, "contact_atoms_over_3.6_angstrom_from_the_semiconductors": 70, "structure_from_the_learned_potential": {"lattice_angstrom": [[-8.936, 0.0, 0.0], [-4.468, -13.403, 0.0], [-2.656, -3.206, 45.273]], "species": ["Ru", "Ru", "Ru", "Ru", "Ru", "Ru", "Ru", "Ru", "Ru", "Ru", "Ru", "Ru", "Ru", "Ru", "Ru", "Ru", "La", "La", "La", "Ru", "Ru", "La", "Ru", "La", "Cd", "La", "La", "Te", "Te", "Te", "Te", "Te", "Te", "La", "Cd", "La", "Cd", "Cd", "La", "Cd", "Cd", "Te", "Te", "Te", "Te", "Te", "Te", "Zn", "Zn", "Zn", "Zn", "Zn", "Zn", "Te", "Te", "Te", "Te", "Te", "Te", "Cd", "Cd", "Cd", "Cd", "Cd", "Cd", "Te", "Te", "Te", "Te", "Te", "Te", "Zn", "Zn", "Zn", "Zn", "Zn", "Zn", "Te", "Te", "Te", "Te", "Te", "Te", "Cd", "Cd", "Cd", "Cd", "Cd", "Cd", "Te", "Te", "Te", "Te", "Te", "Te", "Zn", "Zn", "Zn", "Zn", "Zn", "Zn", "Te", "Te", "Te", "Te", "Te", "Te", "Cd", "Cd", "Cd", "Cd", "Cd", "Cd", "Te", "Te", "Te", "Te", "Te", "Te", "Zn", "Zn", "Zn", "La", "Zn", "Zn", "Te", "Te", "La", "Te", "Te", "Te", "Te", "Te", "La", "La", "La", "La", "Ru", "Ru", "Ru", "Ru", "Zn", "Ru", "La", "La", "La", "La", "La", "Ru", "Ru", "Ru", "Ru", "Ru", "Ru", "Ru", "Ru", "Ru", "Ru", "Ru", "Ru", "Ru", "Ru", "Ru", "La", "La", "La", "La", "La", "Ru", "Ru", "Ru", "Ru", "Ru", "La", "La", "La", "La", "La", "Ru", "Ru", "Ru", "Ru", "Ru", "Ru", "Ru", "Ru", "Ru", "Ru", "Ru", "Ru", "Ru", "Ru", "Ru", "La", "La", "La", "La", "La", "Ru", "Ru", "Ru", "Ru", "Ru", "La", "La", "La", "La", "La"], "cartesian_positions_angstrom": [[-3.292, -8.102, -18.036], [-7.924, -8.309, -18.03], [-3.097, -5.375, -17.913], [-7.917, -0.112, -17.747], [-10.188, -12.265, -17.748], [-5.638, -9.112, -17.82], [-10.008, -6.785, -17.853], [-3.426, -2.824, -17.621], [-3.519, -0.1, -17.564], [-3.753, -10.934, -17.634], [-7.832, -2.99, -17.647], [-5.457, -4.17, -17.62], [-0.998, -1.67, -17.564], [-7.854, -10.834, -17.421], [-7.805, -5.622, -17.508], [-5.611, -12.706, -16.516], [-10.964, -9.683, -16.089], [-6.08, -1.49, -15.97], [-4.578, -6.758, -15.921], [-5.714, -10.322, -15.786], [-2.626, -1.503, -15.603], [-9.86, -4.128, -15.62], [-6.812, -4.611, -15.449], [-7.919, -7.884, -15.383], [-4.126, -3.753, -14.946], [-8.416, -12.088, -14.923], [-4.746, -13.097, -14.094], [-10.799, -7.035, -13.738], [-7.614, -2.763, -13.364], [-6.488, -10.325, -13.203], [-11.077, -10.995, -13.124], [-6.366, -6.271, -13.1], [-2.979, -1.129, -12.983], [-4.192, -8.615, -12.045], [-5.69, -1.018, -11.908], [-8.92, -8.834, -11.704], [-2.158, -5.655, -11.03], [-2.188, -3.002, -10.974], [-6.776, -4.4, -10.505], [-11.313, -12.512, -10.451], [-11.213, -9.382, -9.566], [-4.706, -11.17, -9.423], [-4.575, -6.655, -9.406], [-8.822, -6.63, -9.33], [-8.747, -11.181, -9.383], [-8.86, -2.201, -9.363], [-4.538, -2.322, -9.314], [-8.86, -8.968, -7.847], [-8.98, -4.316, -7.791], [-4.545, -8.916, -7.851], [-4.427, -4.476, -7.788], [-4.464, -0.046, -7.834], [-0.005, 0.006, -7.821], [-11.169, -8.936, -6.376], [-2.234, -4.468, -6.376], [-6.702, -8.936, -6.376], [-6.702, -4.468, -6.376], [-6.702, 0.0, -6.376], [-2.234, 0.0, -6.376], [-11.169, -11.169, -4.653], [-2.234, -6.702, -4.653], [-6.702, -11.169, -4.653], [-6.702, -6.702, -4.653], [-6.702, -2.234, -4.653], [-2.234, -2.234, -4.653], [-8.936, -11.169, -2.929], [-8.936, -6.702, -2.929], [-4.468, -11.169, -2.929], [-4.468, -6.702, -2.929], [-4.468, -2.234, -2.929], [-8.936, -2.234, -2.929], [-8.936, -8.936, -1.464], [-8.936, -4.468, -1.464], [-4.468, -8.936, -1.464], [-4.468, -4.468, -1.464], [-4.468, 0.0, -1.464], [0.0, 0.0, -1.464], [-11.169, -8.936, 0.0], [-2.234, -4.468, 0.0], [-6.702, -8.936, 0.0], [-6.702, -4.468, 0.0], [-6.702, 0.0, 0.0], [-2.234, 0.0, 0.0], [-11.169, -11.169, 1.724], [-2.234, -6.702, 1.724], [-6.702, -11.169, 1.724], [-6.702, -6.702, 1.724], [-6.702, -2.234, 1.724], [-2.234, -2.234, 1.724], [-8.936, -11.169, 3.447], [-8.936, -6.702, 3.447], [-4.468, -11.169, 3.447], [-4.468, -6.702, 3.447], [-4.468, -2.234, 3.447], [-8.936, -2.234, 3.447], [-8.936, -8.936, 4.912], [-8.936, -4.468, 4.912], [-4.468, -8.936, 4.912], [-4.468, -4.468, 4.912], [-4.468, 0.0, 4.912], [0.0, 0.0, 4.912], [-11.169, -8.936, 6.376], [-2.234, -4.468, 6.376], [-6.702, -8.936, 6.376], [-6.702, -4.468, 6.376], [-6.702, 0.0, 6.376], [-2.234, 0.0, 6.376], [-11.133, -11.155, 8.131], [-2.122, -6.72, 8.051], [-6.714, -11.206, 8.049], [-6.638, -6.663, 8.002], [-6.659, -2.233, 8.106], [-2.439, -2.232, 8.1], [-8.888, -11.16, 9.894], [-9.03, -2.103, 9.703], [-8.809, -6.6, 9.805], [-4.411, -7.02, 9.855], [-4.518, -11.28, 9.904], [-4.557, -2.45, 10.011], [-9.268, -4.318, 10.994], [-3.294, -9.186, 11.232], [-4.212, -4.776, 11.211], [-6.886, -8.981, 11.014], [-0.372, -0.147, 11.465], [-10.136, -9.859, 12.012], [-2.116, -4.363, 12.862], [-6.756, -13.0, 13.098], [-4.674, -1.888, 13.294], [-8.037, -1.939, 13.515], [-4.994, -9.447, 13.504], [-8.888, -7.821, 13.347], [-5.638, -5.208, 13.479], [-10.246, -12.101, 13.609], [-3.102, -7.103, 14.677], [-12.946, -12.58, 15.099], [-8.29, -4.742, 15.091], [-7.821, -10.348, 15.042], [-0.792, -2.031, 16.006], [-5.106, -4.452, 16.02], [-9.446, -7.439, 15.926], [-4.965, -10.019, 16.082], [-3.961, -2.0, 16.238], [-9.622, -12.937, 16.136], [-6.404, -7.379, 16.185], [-2.339, -4.426, 16.346], [-6.817, -12.993, 16.514], [-6.84, -1.923, 16.586], [-10.94, -10.023, 16.384], [-4.378, -6.032, 17.974], [-6.686, -4.679, 18.102], [-9.006, -3.413, 18.193], [-8.856, -5.966, 18.064], [-11.163, -12.674, 18.205], [-4.39, -11.461, 18.182], [-9.026, -0.616, 18.245], [-11.044, -7.286, 18.016], [-4.25, -8.601, 18.087], [-8.854, -11.359, 18.135], [-8.687, -8.732, 18.076], [-6.586, -10.069, 18.123], [-2.269, -2.04, 18.328], [-4.55, -0.71, 18.482], [-4.576, -3.311, 18.427], [-2.331, -4.761, 19.896], [-6.911, -2.003, 20.056], [-6.732, -12.687, 19.978], [-11.023, -9.991, 19.861], [-6.546, -7.316, 19.794], [-8.099, -9.981, 20.522], [-3.647, -7.387, 20.504], [-8.258, -4.694, 20.562], [-3.834, -2.0, 20.702], [-12.7, -12.734, 20.606], [-9.575, -7.3, 20.978], [-5.338, -4.684, 21.189], [-0.946, -2.077, 21.182], [-9.766, -12.668, 21.164], [-5.133, -10.017, 21.005], [-7.405, -8.636, 22.752], [-3.006, -5.985, 22.851], [-7.554, -3.352, 23.016], [-3.113, -0.634, 22.935], [-11.962, -11.346, 22.861], [-7.477, -11.37, 22.861], [-2.89, -8.686, 22.765], [-7.45, -6.016, 22.886], [-3.166, -3.412, 22.978], [-7.581, -0.7, 22.901], [-9.646, -9.959, 22.822], [-5.153, -7.323, 22.853], [-9.734, -4.709, 22.86], [-5.337, -2.007, 22.954], [-5.293, -12.76, 22.82], [-9.671, -7.324, 24.55], [-5.29, -4.68, 24.817], [-0.988, -2.09, 24.624], [-9.835, -12.664, 24.554], [-5.22, -10.045, 24.443], [-6.897, -12.729, 25.2], [-11.282, -10.047, 25.147], [-6.657, -7.356, 25.148], [-2.301, -4.666, 25.282], [-6.914, -2.052, 25.322], [-8.256, -9.855, 25.757], [-3.654, -7.329, 25.8], [-8.323, -4.77, 25.84], [-3.982, -1.888, 25.952], [-12.862, -12.898, 25.747]]}, "structure_relaxed_in_r2scan": {"lattice_angstrom": [[-8.936, 0.0, 0.0], [-4.468, -13.403, 0.0], [-2.692, -3.269, 45.38]], "species": ["Ru", "Ru", "Ru", "Ru", "Ru", "Ru", "Ru", "Ru", "Ru", "Ru", "Ru", "Ru", "Ru", "Ru", "Ru", "Ru", "La", "La", "La", "Ru", "Ru", "La", "Ru", "La", "Cd", "La", "La", "Te", "Te", "Te", "Te", "Te", "Te", "La", "Cd", "La", "Cd", "Cd", "La", "Cd", "Cd", "Te", "Te", "Te", "Te", "Te", "Te", "Zn", "Zn", "Zn", "Zn", "Zn", "Zn", "Te", "Te", "Te", "Te", "Te", "Te", "Cd", "Cd", "Cd", "Cd", "Cd", "Cd", "Te", "Te", "Te", "Te", "Te", "Te", "Zn", "Zn", "Zn", "Zn", "Zn", "Zn", "Te", "Te", "Te", "Te", "Te", "Te", "Cd", "Cd", "Cd", "Cd", "Cd", "Cd", "Te", "Te", "Te", "Te", "Te", "Te", "Zn", "Zn", "Zn", "Zn", "Zn", "Zn", "Te", "Te", "Te", "Te", "Te", "Te", "Cd", "Cd", "Cd", "Cd", "Cd", "Cd", "Te", "Te", "Te", "Te", "Te", "Te", "Zn", "Zn", "Zn", "La", "Zn", "Zn", "Te", "Te", "La", "Te", "Te", "Te", "Te", "Te", "La", "La", "La", "La", "Ru", "Ru", "Ru", "Ru", "Zn", "Ru", "La", "La", "La", "La", "La", "Ru", "Ru", "Ru", "Ru", "Ru", "Ru", "Ru", "Ru", "Ru", "Ru", "Ru", "Ru", "Ru", "Ru", "Ru", "La", "La", "La", "La", "La", "Ru", "Ru", "Ru", "Ru", "Ru", "La", "La", "La", "La", "La", "Ru", "Ru", "Ru", "Ru", "Ru", "Ru", "Ru", "Ru", "Ru", "Ru", "Ru", "Ru", "Ru", "Ru", "Ru", "La", "La", "La", "La", "La", "Ru", "Ru", "Ru", "Ru", "Ru", "La", "La", "La", "La", "La"], "cartesian_positions_angstrom": [[-3.259, -8.044, -18.105], [-7.851, -8.184, -18.063], [-2.997, -5.33, -17.877], [-7.958, -0.04, -17.763], [-10.208, -12.284, -17.858], [-5.648, -9.144, -17.824], [-9.974, -6.752, -17.88], [-3.406, -2.8, -17.666], [-3.485, -0.05, -17.63], [-3.745, -10.901, -17.694], [-7.803, -2.922, -17.727], [-5.452, -4.115, -17.702], [-1.032, -1.623, -17.633], [-7.914, -10.777, -17.533], [-7.704, -5.581, -17.563], [-5.593, -12.689, -16.576], [-10.924, -9.673, -16.207], [-6.031, -1.508, -16.062], [-4.639, -6.841, -16.042], [-5.76, -10.37, -15.781], [-2.646, -1.474, -15.646], [-9.785, -4.134, -15.725], [-6.789, -4.685, -15.446], [-7.946, -7.958, -15.441], [-4.116, -3.798, -15.07], [-8.434, -12.124, -15.097], [-4.655, -13.058, -14.174], [-10.828, -6.928, -13.781], [-7.499, -2.811, -13.424], [-6.552, -10.402, -13.204], [-10.985, -10.936, -13.155], [-6.419, -6.347, -13.105], [-2.891, -1.118, -13.007], [-4.193, -8.654, -12.254], [-5.634, -0.996, -12.009], [-8.884, -8.764, -11.82], [-2.169, -5.692, -11.03], [-2.197, -3.034, -11.001], [-6.766, -4.427, -10.587], [-11.285, -12.53, -10.497], [-11.214, -9.395, -9.77], [-4.701, -11.181, -9.42], [-4.564, -6.695, -9.42], [-8.822, -6.636, -9.303], [-8.742, -11.17, -9.388], [-8.847, -2.205, -9.381], [-4.55, -2.317, -9.326], [-8.885, -9.008, -7.84], [-8.98, -4.312, -7.809], [-4.526, -8.964, -7.866], [-4.431, -4.491, -7.828], [-4.47, -0.028, -7.861], [-0.001, 0.01, -7.855], [-11.169, -8.936, -6.376], [-2.234, -4.468, -6.376], [-6.702, -8.936, -6.376], [-6.702, -4.468, -6.376], [-6.702, 0.0, -6.376], [-2.234, 0.0, -6.376], [-11.169, -11.169, -4.653], [-2.234, -6.702, -4.653], [-6.702, -11.169, -4.653], [-6.702, -6.702, -4.653], [-6.702, -2.234, -4.653], [-2.234, -2.234, -4.653], [-8.936, -11.169, -2.929], [-8.936, -6.702, -2.929], [-4.468, -11.169, -2.929], [-4.468, -6.702, -2.929], [-4.468, -2.234, -2.929], [-8.936, -2.234, -2.929], [-8.936, -8.936, -1.464], [-8.936, -4.468, -1.464], [-4.468, -8.936, -1.464], [-4.468, -4.468, -1.464], [-4.468, 0.0, -1.464], [0.0, 0.0, -1.464], [-11.169, -8.936, 0.0], [-2.234, -4.468, 0.0], [-6.702, -8.936, 0.0], [-6.702, -4.468, 0.0], [-6.702, 0.0, 0.0], [-2.234, 0.0, 0.0], [-11.169, -11.169, 1.724], [-2.234, -6.702, 1.724], [-6.702, -11.169, 1.724], [-6.702, -6.702, 1.724], [-6.702, -2.234, 1.724], [-2.234, -2.234, 1.724], [-8.936, -11.169, 3.447], [-8.936, -6.702, 3.447], [-4.468, -11.169, 3.447], [-4.468, -6.702, 3.447], [-4.468, -2.234, 3.447], [-8.936, -2.234, 3.447], [-8.936, -8.936, 4.912], [-8.936, -4.468, 4.912], [-4.468, -8.936, 4.912], [-4.468, -4.468, 4.912], [-4.468, 0.0, 4.912], [0.0, 0.0, 4.912], [-11.169, -8.936, 6.376], [-2.234, -4.468, 6.376], [-6.702, -8.936, 6.376], [-6.702, -4.468, 6.376], [-6.702, 0.0, 6.376], [-2.234, 0.0, 6.376], [-11.15, -11.149, 8.163], [-2.13, -6.718, 8.068], [-6.711, -11.206, 8.113], [-6.599, -6.66, 8.05], [-6.654, -2.236, 8.123], [-2.403, -2.233, 8.12], [-8.918, -11.148, 9.893], [-9.009, -2.104, 9.705], [-8.816, -6.575, 9.78], [-4.362, -7.012, 9.873], [-4.484, -11.351, 9.915], [-4.534, -2.464, 9.958], [-9.28, -4.312, 11.011], [-3.357, -9.26, 11.269], [-4.213, -4.774, 11.282], [-6.941, -8.957, 11.094], [-0.27, -0.27, 11.628], [-10.174, -9.812, 12.09], [-2.106, -4.306, 12.88], [-6.763, -12.921, 13.042], [-4.654, -1.833, 13.263], [-8.009, -1.939, 13.507], [-5.011, -9.388, 13.521], [-8.874, -7.806, 13.369], [-5.689, -5.189, 13.465], [-10.272, -12.101, 13.542], [-3.137, -7.029, 14.732], [-12.937, -12.595, 15.131], [-8.286, -4.683, 15.212], [-7.854, -10.388, 15.063], [-0.675, -2.012, 15.986], [-5.106, -4.472, 15.996], [-9.544, -7.442, 15.89], [-4.957, -10.065, 16.054], [-4.012, -1.996, 16.226], [-9.64, -12.887, 16.065], [-6.438, -7.4, 16.187], [-2.334, -4.415, 16.432], [-6.822, -12.996, 16.54], [-6.853, -1.924, 16.665], [-10.967, -9.991, 16.347], [-4.413, -6.041, 17.972], [-6.687, -4.699, 18.126], [-8.991, -3.434, 18.266], [-8.919, -6.0, 18.065], [-11.128, -12.62, 18.176], [-4.385, -11.5, 18.152], [-9.039, -0.606, 18.255], [-11.124, -7.244, 18.017], [-4.315, -8.641, 18.055], [-8.86, -11.329, 18.085], [-8.685, -8.665, 18.022], [-6.62, -10.044, 18.074], [-2.258, -2.056, 18.256], [-4.601, -0.704, 18.451], [-4.636, -3.291, 18.426], [-2.352, -4.686, 19.928], [-6.907, -1.955, 20.107], [-6.771, -12.729, 19.957], [-11.041, -9.969, 19.82], [-6.59, -7.302, 19.779], [-8.089, -9.955, 20.507], [-3.659, -7.384, 20.492], [-8.288, -4.643, 20.574], [-3.882, -1.996, 20.689], [-12.731, -12.676, 20.624], [-9.647, -7.3, 21.004], [-5.351, -4.714, 21.244], [-0.955, -2.028, 21.257], [-9.763, -12.639, 21.181], [-5.149, -10.029, 21.0], [-7.389, -8.599, 22.707], [-3.038, -5.973, 22.885], [-7.563, -3.321, 23.009], [-3.152, -0.6, 22.989], [-11.939, -11.323, 22.834], [-7.478, -11.379, 22.829], [-2.904, -8.706, 22.805], [-7.499, -6.056, 22.903], [-3.194, -3.444, 23.022], [-7.599, -0.703, 22.969], [-9.637, -9.953, 22.808], [-5.15, -7.381, 22.855], [-9.744, -4.705, 22.862], [-5.306, -2.021, 22.984], [-5.295, -12.762, 22.822], [-9.699, -7.318, 24.55], [-5.349, -4.698, 24.814], [-1.013, -2.073, 24.665], [-9.844, -12.649, 24.567], [-5.249, -10.073, 24.443], [-6.914, -12.772, 25.25], [-11.239, -10.027, 25.185], [-6.656, -7.336, 25.194], [-2.366, -4.622, 25.358], [-6.969, -2.005, 25.365], [-8.204, -9.846, 25.736], [-3.672, -7.375, 25.837], [-8.358, -4.761, 25.841], [-4.054, -1.885, 25.982], [-12.874, -12.829, 25.737]]}}, {"contact_face": "(110)", "contact_strains_percent": [0.8, -4.9], "area_angstrom2": 119.8, "formula": "Cd24La32Ru46Te53Zn24", "electron_barrier_eV": 0.2, "hole_barrier_eV": 1.28, "interface_energy_J_per_m2": -0.82, "rough_electron_barriers_at_the_semiconductors_upper_and_lower_faces_from_the_field_in_its_middle_eV": [0.43, -0.03], "depth_of_the_deepest_atom_whose_bonding_differs_from_the_bulks_angstrom": 3.5, "k_mesh": [4, 2, 1], "largest_force_eV_per_angstrom": 0.114, "relaxation_settled": true, "thickest_mixed_layer_angstrom": 4.7, "contact_atoms": 78, "contact_atoms_over_3.6_angstrom_from_the_semiconductors": 45, "structure_from_the_learned_potential": {"lattice_angstrom": [[8.936, 0.0, 0.0], [0.0, 13.403, 0.0], [1.852, 2.939, 40.582]], "species": ["La", "Ru", "Ru", "La", "Ru", "Ru", "Ru", "Ru", "La", "La", "La", "La", "Ru", "Ru", "Ru", "Ru", "Ru", "Ru", "Ru", "La", "La", "La", "La", "Te", "Ru", "La", "Te", "Ru", "Te", "La", "La", "Te", "Te", "Cd", "Cd", "Cd", "Cd", "Cd", "Cd", "La", "Te", "Te", "Te", "Te", "Te", "Te", "Zn", "Zn", "Zn", "Zn", "Zn", "Zn", "Te", "Te", "Te", "Te", "Te", "Te", "Cd", "Cd", "Cd", "Cd", "Cd", "Cd", "Te", "Te", "Te", "Te", "Te", "Te", "Zn", "Zn", "Zn", "Zn", "Zn", "Zn", "Te", "Te", "Te", "Te", "Te", "Te", "Cd", "Cd", "Cd", "Cd", "Cd", "Cd", "Te", "Te", "Te", "Te", "Te", "Te", "Zn", "Zn", "Zn", "Zn", "Zn", "Zn", "Te", "Te", "Te", "Te", "Te", "Te", "Cd", "Cd", "Cd", "Cd", "Cd", "Cd", "Te", "Te", "Te", "Te", "Te", "Te", "Zn", "Zn", "Zn", "Zn", "Zn", "Te", "Te", "Te", "La", "Te", "Te", "La", "La", "La", "La", "La", "Te", "Zn", "Ru", "Ru", "Ru", "Ru", "Ru", "Ru", "Ru", "Ru", "La", "Ru", "Ru", "La", "Ru", "La", "La", "Ru", "La", "Ru", "La", "Ru", "Ru", "Ru", "Ru", "Ru", "Ru", "Ru", "Ru", "Ru", "La", "La", "La", "La", "La", "La", "Ru", "Ru", "Ru", "Ru", "Ru", "Ru", "Ru", "Ru", "Ru"], "cartesian_positions_angstrom": [[2.368, 3.094, -18.058], [6.694, 1.479, -18.132], [0.982, 10.184, -17.971], [5.334, 8.793, -17.865], [8.387, 12.358, -18.051], [2.385, 8.058, -17.829], [3.909, 5.942, -17.856], [5.387, 3.672, -17.815], [5.622, 12.19, -17.706], [2.41, 13.071, -17.701], [8.204, 4.115, -17.594], [8.435, 7.482, -17.266], [8.812, 0.96, -16.822], [1.7, 5.671, -16.463], [7.586, 10.235, -16.479], [4.319, 1.531, -16.546], [3.088, 10.361, -16.367], [5.932, 5.671, -16.232], [1.365, 2.137, -15.46], [3.14, 7.561, -15.073], [6.588, 1.89, -15.081], [0.247, 11.286, -15.023], [3.909, 4.088, -15.022], [6.394, 8.422, -14.806], [0.598, 4.406, -14.66], [4.302, 11.033, -14.524], [3.303, 0.8, -14.155], [7.024, 4.76, -14.052], [7.09, 12.806, -13.007], [8.362, 6.718, -12.865], [0.449, 2.076, -12.785], [1.87, 9.303, -12.556], [2.128, 4.874, -12.425], [5.138, 5.963, -12.323], [6.326, 3.259, -11.86], [6.497, 9.202, -11.271], [1.979, 11.753, -11.024], [2.653, 0.951, -10.718], [2.17, 7.216, -10.502], [6.717, 13.355, -9.98], [4.68, 2.329, -9.35], [0.078, 2.19, -9.398], [4.444, 11.158, -9.4], [8.624, 6.688, -9.4], [4.624, 6.733, -9.371], [8.812, 11.11, -9.233], [0.104, -0.043, -7.815], [8.937, 4.483, -7.893], [8.915, 8.834, -7.805], [4.4, 13.321, -7.779], [4.457, 4.59, -7.797], [4.492, 8.968, -7.821], [6.702, 0.0, -6.376], [6.702, 4.468, -6.376], [6.702, 8.936, -6.376], [2.234, 13.403, -6.376], [2.234, 4.468, -6.376], [2.234, 8.936, -6.376], [6.702, 11.169, -4.653], [6.702, 2.234, -4.653], [6.702, 6.702, -4.653], [2.234, 11.169, -4.653], [2.234, 2.234, -4.653], [2.234, 6.702, -4.653], [0.0, 11.169, -2.929], [8.936, 2.234, -2.929], [0.0, 6.702, -2.929], [4.468, 11.169, -2.929], [4.468, 2.234, -2.929], [4.468, 6.702, -2.929], [0.0, 0.0, -1.464], [8.936, 4.468, -1.464], [8.936, 8.936, -1.464], [4.468, 13.403, -1.464], [4.468, 4.468, -1.464], [4.468, 8.936, -1.464], [6.702, 0.0, 0.0], [6.702, 4.468, 0.0], [6.702, 8.936, 0.0], [2.234, 13.403, 0.0], [2.234, 4.468, 0.0], [2.234, 8.936, 0.0], [6.702, 11.169, 1.724], [6.702, 2.234, 1.724], [6.702, 6.702, 1.724], [2.234, 11.169, 1.724], [2.234, 2.234, 1.724], [2.234, 6.702, 1.724], [0.0, 11.169, 3.447], [8.936, 2.234, 3.447], [0.0, 6.702, 3.447], [4.468, 11.169, 3.447], [4.468, 2.234, 3.447], [4.468, 6.702, 3.447], [0.0, 0.0, 4.912], [8.936, 4.468, 4.912], [8.936, 8.936, 4.912], [4.468, 13.403, 4.912], [4.468, 4.468, 4.912], [4.468, 8.936, 4.912], [6.702, 0.0, 6.376], [6.702, 4.468, 6.376], [6.702, 8.936, 6.376], [2.234, 13.403, 6.376], [2.234, 4.468, 6.376], [2.234, 8.936, 6.376], [6.625, 11.171, 8.086], [6.725, 2.258, 8.09], [6.763, 6.661, 8.145], [1.973, 11.186, 8.032], [2.157, 2.226, 8.081], [2.467, 6.706, 8.116], [4.426, 2.312, 9.698], [4.249, 10.993, 9.649], [0.174, 6.816, 9.807], [4.567, 6.378, 9.983], [0.011, 2.188, 9.988], [-0.08, 11.46, 10.059], [5.488, 8.755, 10.239], [7.792, 9.06, 10.556], [4.82, 13.268, 10.686], [0.254, 4.572, 11.075], [7.234, 0.093, 11.108], [2.765, 13.273, 12.676], [2.548, 4.558, 12.76], [7.069, 4.466, 12.838], [5.111, 1.952, 12.848], [2.462, 8.75, 13.14], [7.127, 9.013, 13.332], [0.489, 11.19, 13.408], [4.86, 6.762, 13.612], [0.551, 2.219, 13.593], [0.25, 6.438, 14.132], [4.626, 10.976, 14.321], [7.171, 13.298, 14.236], [4.36, 3.881, 14.866], [2.84, 1.275, 15.02], [1.949, 4.056, 15.479], [6.691, 4.531, 15.532], [0.651, 13.205, 15.666], [3.395, 8.766, 15.728], [7.707, 8.741, 15.99], [4.922, -0.049, 15.877], [-0.027, 4.527, 16.9], [1.494, 10.438, 17.054], [5.554, 8.821, 17.022], [7.285, 6.508, 16.925], [7.423, 1.832, 16.824], [2.711, 13.121, 17.066], [7.354, 11.555, 17.017], [4.268, 5.956, 17.081], [1.417, 2.055, 17.023], [1.377, 7.187, 17.248], [4.382, 11.056, 17.284], [4.359, 2.495, 17.331], [2.084, 4.265, 18.405], [5.212, 13.199, 18.522], [8.114, 8.872, 18.572], [6.479, 4.444, 18.424], [0.476, 13.236, 18.447], [3.553, 8.728, 18.649], [4.254, 4.352, 19.844], [7.323, 13.398, 19.774], [1.262, 8.814, 20.171], [5.802, 7.231, 19.848], [-0.142, 2.73, 19.73], [2.775, 11.485, 20.019], [-0.18, 6.09, 19.868], [2.863, 1.399, 19.892], [5.871, 10.552, 19.916], [2.748, 6.519, 19.934], [5.908, 2.109, 20.033], [-0.11, 11.013, 20.001], [6.423, 4.291, 21.183], [0.562, 13.159, 21.278], [3.478, 8.781, 21.382], [1.964, 4.294, 21.18], [5.074, 13.369, 21.363], [7.991, 8.901, 21.483]]}, "structure_relaxed_in_r2scan": {"lattice_angstrom": [[8.936, 0.0, 0.0], [0.0, 13.403, 0.0], [1.948, 2.879, 40.768]], "species": ["La", "Ru", "Ru", "La", "Ru", "Ru", "Ru", "Ru", "La", "La", "La", "La", "Ru", "Ru", "Ru", "Ru", "Ru", "Ru", "Ru", "La", "La", "La", "La", "Te", "Ru", "La", "Te", "Ru", "Te", "La", "La", "Te", "Te", "Cd", "Cd", "Cd", "Cd", "Cd", "Cd", "La", "Te", "Te", "Te", "Te", "Te", "Te", "Zn", "Zn", "Zn", "Zn", "Zn", "Zn", "Te", "Te", "Te", "Te", "Te", "Te", "Cd", "Cd", "Cd", "Cd", "Cd", "Cd", "Te", "Te", "Te", "Te", "Te", "Te", "Zn", "Zn", "Zn", "Zn", "Zn", "Zn", "Te", "Te", "Te", "Te", "Te", "Te", "Cd", "Cd", "Cd", "Cd", "Cd", "Cd", "Te", "Te", "Te", "Te", "Te", "Te", "Zn", "Zn", "Zn", "Zn", "Zn", "Zn", "Te", "Te", "Te", "Te", "Te", "Te", "Cd", "Cd", "Cd", "Cd", "Cd", "Cd", "Te", "Te", "Te", "Te", "Te", "Te", "Zn", "Zn", "Zn", "Zn", "Zn", "Te", "Te", "Te", "La", "Te", "Te", "La", "La", "La", "La", "La", "Te", "Zn", "Ru", "Ru", "Ru", "Ru", "Ru", "Ru", "Ru", "Ru", "La", "Ru", "Ru", "La", "Ru", "La", "La", "Ru", "La", "Ru", "La", "Ru", "Ru", "Ru", "Ru", "Ru", "Ru", "Ru", "Ru", "Ru", "La", "La", "La", "La", "La", "La", "Ru", "Ru", "Ru", "Ru", "Ru", "Ru", "Ru", "Ru", "Ru"], "cartesian_positions_angstrom": [[2.256, 3.148, -18.103], [6.594, 1.292, -18.202], [1.054, 10.123, -18.078], [5.343, 8.685, -17.95], [8.32, 12.299, -18.131], [2.4, 7.993, -17.962], [3.986, 5.899, -17.87], [5.258, 3.598, -17.892], [5.565, 12.059, -17.89], [2.364, 13.021, -17.815], [8.025, 4.059, -17.593], [8.482, 7.463, -17.4], [8.845, 0.982, -17.018], [1.716, 5.636, -16.556], [7.593, 10.13, -16.648], [4.292, 1.391, -16.661], [3.122, 10.262, -16.436], [5.907, 5.835, -16.211], [1.338, 2.054, -15.482], [3.202, 7.453, -15.119], [6.667, 1.618, -15.212], [0.338, 11.162, -15.188], [4.019, 3.928, -15.198], [6.482, 8.374, -14.884], [0.65, 4.293, -14.811], [4.365, 10.912, -14.655], [3.222, 0.58, -14.327], [7.141, 4.664, -14.221], [7.202, 12.55, -13.104], [8.362, 6.623, -12.944], [0.442, 2.084, -12.848], [1.935, 9.272, -12.616], [2.187, 4.886, -12.603], [5.197, 5.774, -12.502], [6.364, 3.055, -12.074], [6.666, 9.184, -11.305], [2.022, 11.653, -11.003], [2.557, 0.876, -10.593], [2.216, 7.146, -10.602], [6.683, 13.516, -10.224], [4.597, 2.307, -9.272], [0.064, 2.216, -9.362], [4.509, 11.178, -9.401], [8.671, 6.708, -9.41], [4.681, 6.732, -9.433], [8.738, 11.168, -9.271], [0.071, -0.024, -7.81], [8.944, 4.528, -7.886], [8.917, 8.882, -7.842], [4.412, 13.362, -7.794], [4.448, 4.639, -7.816], [4.492, 8.945, -7.867], [6.702, 0.0, -6.376], [6.702, 4.468, -6.376], [6.702, 8.936, -6.376], [2.234, 13.403, -6.376], [2.234, 4.468, -6.376], [2.234, 8.936, -6.376], [6.702, 11.169, -4.653], [6.702, 2.234, -4.653], [6.702, 6.702, -4.653], [2.234, 11.169, -4.653], [2.234, 2.234, -4.653], [2.234, 6.702, -4.653], [0.0, 11.169, -2.929], [8.936, 2.234, -2.929], [0.0, 6.702, -2.929], [4.468, 11.169, -2.929], [4.468, 2.234, -2.929], [4.468, 6.702, -2.929], [0.0, 0.0, -1.464], [8.936, 4.468, -1.464], [8.936, 8.936, -1.464], [4.468, 13.403, -1.464], [4.468, 4.468, -1.464], [4.468, 8.936, -1.464], [6.702, 0.0, 0.0], [6.702, 4.468, 0.0], [6.702, 8.936, 0.0], [2.234, 13.403, 0.0], [2.234, 4.468, 0.0], [2.234, 8.936, 0.0], [6.702, 11.169, 1.724], [6.702, 2.234, 1.724], [6.702, 6.702, 1.724], [2.234, 11.169, 1.724], [2.234, 2.234, 1.724], [2.234, 6.702, 1.724], [0.0, 11.169, 3.447], [8.936, 2.234, 3.447], [0.0, 6.702, 3.447], [4.468, 11.169, 3.447], [4.468, 2.234, 3.447], [4.468, 6.702, 3.447], [0.0, 0.0, 4.912], [8.936, 4.468, 4.912], [8.936, 8.936, 4.912], [4.468, 13.403, 4.912], [4.468, 4.468, 4.912], [4.468, 8.936, 4.912], [6.702, 0.0, 6.376], [6.702, 4.468, 6.376], [6.702, 8.936, 6.376], [2.234, 13.403, 6.376], [2.234, 4.468, 6.376], [2.234, 8.936, 6.376], [6.612, 11.169, 8.124], [6.735, 2.265, 8.109], [6.754, 6.648, 8.18], [1.968, 11.187, 8.056], [2.115, 2.222, 8.081], [2.438, 6.714, 8.122], [4.409, 2.345, 9.644], [4.229, 11.007, 9.682], [0.167, 6.849, 9.809], [4.535, 6.41, 9.935], [0.001, 2.209, 9.977], [-0.106, 11.46, 10.058], [5.484, 8.763, 10.255], [7.761, 9.079, 10.684], [4.841, 13.313, 10.656], [0.368, 4.596, 11.085], [7.239, 0.09, 11.102], [2.889, 13.328, 12.735], [2.607, 4.568, 12.791], [7.131, 4.541, 12.758], [5.146, 2.085, 12.775], [2.458, 8.753, 13.387], [7.212, 9.048, 13.456], [0.548, 11.348, 13.526], [4.945, 6.755, 13.829], [0.543, 2.21, 13.614], [0.293, 6.388, 14.26], [4.633, 10.976, 14.422], [7.108, 13.348, 14.21], [4.332, 3.837, 14.942], [2.822, 1.271, 15.077], [1.93, 4.014, 15.491], [6.647, 4.609, 15.435], [0.571, 13.206, 15.537], [3.49, 8.608, 15.899], [7.7, 8.656, 16.081], [4.899, -0.013, 15.874], [-0.037, 4.502, 17.02], [1.488, 10.378, 17.14], [5.622, 8.87, 17.166], [7.307, 6.434, 16.985], [7.397, 1.868, 16.828], [2.683, 13.111, 17.121], [7.355, 11.602, 17.049], [4.284, 5.928, 17.231], [1.355, 2.034, 17.001], [1.349, 7.089, 17.391], [4.382, 11.054, 17.291], [4.34, 2.475, 17.418], [2.053, 4.189, 18.473], [5.242, 13.231, 18.47], [8.182, 8.89, 18.673], [6.544, 4.457, 18.501], [0.481, 13.255, 18.469], [3.631, 8.68, 18.724], [4.252, 4.25, 20.002], [7.391, 13.351, 19.839], [1.315, 8.658, 20.309], [5.799, 7.214, 20.001], [-0.149, 2.69, 19.84], [2.833, 11.408, 20.07], [-0.21, 6.004, 20.074], [2.848, 1.346, 19.958], [5.903, 10.559, 19.981], [2.711, 6.528, 20.033], [5.909, 2.003, 20.058], [-0.092, 10.973, 20.056], [6.375, 4.229, 21.263], [0.651, 13.021, 21.348], [3.499, 8.78, 21.517], [2.118, 4.255, 21.266], [5.16, 13.298, 21.43], [8.126, 8.865, 21.628]]}}], "notes_on_the_results": {"notes": ["in cells 1 and 2 the two interfaces together are rich in the semiconductor's anions, as the search could choose among a face's endings and add atoms; a real contact with fewer to draw on could have another barrier", "at electron barriers under 0.16 eV the Fermi level is inside r²SCAN's own conduction band, whose electrons may hold the barrier up", "in all of its cells the two crystals have mixed, so the interface isn't abrupt: the barrier there is that of the mixed layer found, and not of the contact's own crystal and face, and the interface energy includes the heat of that reaction, as far as this thin cell and short search let it go", "the search could add or remove atoms at the chemical potentials given, as if from a reservoir, and the interface energy includes what that gained; had the two crystals been their only source, with pure elements left over or the alloy's proportions shifted, the same cells would give −0.60 J/m², or less if those elements reacted in turn", "the learned potential has this contact's own cell up to 5% from r²SCAN's, so its choice of cells, and the strain energy that the interface energy rests on, are less sure", "along (001) this ordered alloy is a stack of pure planes, and the search tried only three of each face's four endings, so which parent compound's layer meets the contact, and a surplus of up to a plane, may come from that limit or from only a slight preference"]}, "run_times": ["structure search with the learned potential PET-MAD, 2 runs (179 to 208 atoms): 1,274 to 1,295 s each on 16 vCPUs (AMD EPYC).", "r²SCAN relaxation in our DFT code, 2 runs (179 to 208 atoms): 665 to 679 s each on 60 vCPUs (AMD EPYC).", "r²SCAN single point in our DFT code (208 atoms): 1,712 s on 60 vCPUs (AMD EPYC).", "r²SCAN single point in our DFT code (179 atoms): 256 s on 60 vCPUs (AMD EPYC)."]}